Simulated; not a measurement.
{"material": "amorphous Tm₂O₃ on 4H-SiC", "family": "amorphous insulators on GaN and silicon carbide", "design": {"channel": "4H-SiC", "host": "Tm", "guest": null, "share": 0.5, "nitrogen": 0}, "what": "band alignment of amorphous Tm₂O₃ on 4H-SiC(0001)", "method": "The line-up is the mean of 9 stacks in r²SCAN, and the insulator's edges are the median of 4 vibrating cells in dielectric-dependent PBE0. All were quenched with the learned potential PET-MAD. The channel's edges are HSE06's, with spin–orbit coupling. The code is our DFT code, but for the channel's lattice and spin–orbit shift and the permittivity, which are VASP's. The interfaces are abrupt, with no interlayer. A stack has a gap if r²SCAN gives it over 0.3 eV at its one k-point. The others are averaged in, and the barriers are unsound if they are the majority. VASP is version 6.6.1, in our patched build r9 for the channel, and its unpatched build for the permittivity. Stacks and cells of the glass are tested by their structures, with limits of our own, and those that fail are left out of the means. A stack fails if no chain of bonds leads through its insulator, if it holds a molecule of N₂, or if it partly crystallised. A cell of the glass fails for either of the last two reasons, and also counts as partly crystallised if neighbouring cations' bond-order vectors q₆ overlap by over 0.5 on average. One with a bond between two anions is also run in r²SCAN on 2×2×2 k-points, and fails unless it has a gap of at least 0.5 eV there. Any that fail several tests are counted under only one. The method's own check against measurements was made without these tests. The optical permittivity is from r²SCAN in VASP.", "check_against_measurements": {"summary": "Barriers for holes were compared with 18 photoemission values from three groups, mostly of simple oxides on GaN. A change of insulator within one group's values was 0.63 eV off, against 1.03 eV for predicting no change, but among the metal oxides alone it was hardly better than predicting no change. Barriers for electrons failed the same check (1.6 eV off, no better than no change), and oxynitrides, the interface's own dipole and the other properties are unchecked.", "properties": {"barrier for holes": {"bar": "missed, with an error in a change of 0.63 eV, where 0.5 was allowed and predicting no change gives 1.03", "least_change_taken_as_resolved": "0.65 eV"}}, "failed": {"barrier for electrons": "an error in a change of 1.63 eV, against a bar of 0.50 and 1.60 for predicting no change"}}, "known_limit": "Against 12 measured cases on GaN and SiC, ten of this method's conduction edges were within about 0.8 eV, as often high as low. MgO's was about 3 eV too low, and that of an oxide of Al and Ti 1.5 eV too high. So a change in the barrier for electrons between insulators was no better than predicting none. Where our DFT code holds a lanthanide's 4f shell in the core, it uses pslibrary's PAW files with an added f projector. That projector was set by agreement with VASP, so a repeat in VASP isn't wholly independent.", "caveats": ["The learned potential treated Tm as Lu. DFT has Tm with its 4f shell in the core, so the edges leave out any 4f levels.", "By our own rule, a cell is partly crystallised if its cations' strongest Bragg peak is over half a perfect crystal's. Glassy ones have 0.15 to 0.4 of it, and some lie between.", "The hybrid's gaps of these glasses can miss those of real films by about 2 eV either way. Silica's is 9.9 eV against a measured 8.9 (Afanas'ev and Stesmans, 2000), and MgO's barriers on GaN are 2.3 eV for holes and 0.1 for electrons, against a measured 1.2 and 2.8 (Supardan and colleagues, 2019)."], "percent_of_stacks_with_a_gap": null, "channel_gap_ev": 3.137, "values": {"electron_barrier_ev": null, "hole_barrier_ev": null, "insulator_gap_ev": 5.404, "density_g_cm3": 8.898, "optical_permittivity": 3.731}, "standard_errors_of_sampling": {"electron_barrier_ev": null, "hole_barrier_ev": null, "insulator_gap_ev": 0.145, "density_g_cm3": 0.068, "optical_permittivity": 0.022}, "tests_of_the_structures": {"stacks": {"calculated": 10, "passed": 9, "partly_crystallised": 1}, "cells_of_the_glass": {"calculated": 6, "passed": 4, "partly_crystallised": 2}}, "definitions": "The barrier for holes is the channel's valence edge less the insulator's, and that for electrons is the insulator's conduction edge less the channel's. By our own rule, the glass's valence edge passes over one filled level for every 20 anions, which in oxides usually puts it 0.2 to 0.7 eV under the highest, and with nitrogen can put it further. Its conduction edge passes over up to as many empty levels that are spread over fewer than ten atoms.", "notes_on_the_results": {"why_null": "Values of percent_of_stacks_with_a_gap, electron_barrier_ev and hole_barrier_ev that aren't known to be sound are left out."}, "run_times": ["r²SCAN and HSE06 on the channel's crystal in our DFT code (8 atoms): 8 s on 16 vCPUs (Intel Xeon).", "melt, quench and vibrations of the glass with PET-MAD, 6 runs (100 atoms): 1,040 to 2,305 s each on 4 vCPUs (AMD EPYC, Intel Xeon).", "r²SCAN relaxation of the glass in our DFT code, 6 runs (100 atoms): 101 to 878 s each on 16 vCPUs (AMD EPYC, Intel Xeon).", "levels of the glass in our DFT code, once with HSE06 and twice with dielectric-dependent PBE0, 6 runs (100 atoms): 205 to 472 s each on 16 vCPUs (AMD EPYC, Intel Xeon).", "melt and quench of the insulator on the channel with PET-MAD, 10 runs (270 atoms): 822 to 1,929 s each on 16 vCPUs (AMD EPYC, Intel Xeon).", "r²SCAN relaxation of the stack in our DFT code, 10 runs (366 atoms): 177 to 464 s each on 16 vCPUs (AMD EPYC, Intel Xeon)."]}